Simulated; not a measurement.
{"material": "amorphous SiO₂/largely crystalline HfO₂ with an oxide layer of 75% Y and 25% Rb", "family": "dipole layers between amorphous silica and largely crystalline hafnia", "design": {"dopant": "Y", "codopant": "Rb", "share": 25}, "added_cations_1e14_per_cm2": {"Rb": 1.81, "Y": 5.44}, "method": "Learned potentials made this structure. NEP89 quenched the two films, and PET-MAD relaxed them, and then, with every mass set to 25 u, melted the middle of the stack at 5000 K, held it at 3200 K for 4.5 ps, cooled it to 1400 K in 9 ps and then to 100 K, and relaxed it. r²SCAN at 500 eV (PAW, Γ point, dipole correction) then relaxed it for up to 12 steps, towards 0.12 eV/Å. Atoms tagged 0 stayed where the potentials put them, and those tagged 2 moved as one body. The undoped stacks' and crystalline oxides' values were calculated beforehand in the DFT code, with the same PAW files. A threshold shift is the vacuum step of a blank, which is the same stack with a layer of HfO₂, less this stack's.", "check_against_measurements": "This method missed its check: for six elements, differences between mean shifts were 0.32 V off, where 0.25 was allowed and predicting no change gives 0.44. That supports a large change's direction, and not its size. The other quantities are unchecked. No measured shift was compared for Rb. Measured with Y alone, in other stacks: −0.14 V for 0.1 nm of its oxide, and −0.22 V for 0.7 nm (Zheng et al., IEEE Transactions on Electron Devices, 2022).", "limits": "There is no silicon channel, gate metal or fixed charge, and the layer was put at the interface by hand. The potentials have no explicit long-range electrostatics. PET-MAD's energies favour large dipoles more than r²SCAN's do, so it probably exaggerates differences between layers. The slab's free faces can set its gap. The melt's height is fixed by an assumed volume for each oxide, which the added thickness mostly repeats.", "note": "This is one small glass. Its step scatters from glass to glass by 0.6 to 1.2 V, depending on the layer, so only the mean of many is a prediction. A state's shares are as the DFT code divides it among the atoms, and another division would give other shares.", "zero_of_the_shifts": "The blank only adds HfO₂ to HfO₂, which should shift nothing, yet its vacuum step lies 0.26 ± 0.05 V from that of the stack with no layer, for an unknown cause. So the zero of these shifts is unsure by about that much, and those from the blank were mostly more negative than the measured ones.", "threshold_shift_of_all_cells_V": {"mean": -1.014, "standard_error": 0.09, "cells": 125, "mean_from_the_stack_with_no_layer": -0.749}, "r2SCAN": {"vacuum_step_hafnia_less_silica_eV": -0.568, "slab_gap_eV": 4.132, "highest_filled_state_shares": {"O": 0.94, "Si": 0.0, "Hf": 0.03, "Y": 0.03, "Rb": 0.0}, "lowest_empty_state_shares": {"O": 0.42, "Si": 0.0, "Hf": 0.56, "Y": 0.01, "Rb": 0.0}, "threshold_shift_V": -1.272, "largest_force_left_eV_per_angstrom": 0.19, "dopants": {"Rb": {"effective_coordination_number": 6.79, "oxygen_bond_angstrom": 3.054, "share_of_its_oxygens_on_Si": 0.43, "share_of_its_oxygens_on_Hf": 0.64}, "Y": {"effective_coordination_number": 5.48, "oxygen_bond_angstrom": 2.247, "share_of_its_oxygens_on_Si": 0.3, "share_of_its_oxygens_on_Hf": 0.7}}, "Si_O_Si_bridges": 45, "oxygens_on_one_Si": 6, "O_O_bonds": 0}, "structure_from_the_learned_potentials": {"cell_angstrom": [10.5, 10.5, 30.0], "elements": "O Si O Si O O Si Si O Si O Si O O O O Si O O O O Si Si O O O Si O O O O O Si O O O O Si O O O O Si O O Si Si Si O O O Si O O Si O O O O O O Si Si O O O O O Si Si Si Si O Hf O O Hf O O O Hf Hf O O O Hf O Hf O Hf O O Hf O O O O Hf O O O O O Hf Hf O O Hf Hf O O Hf Hf O Hf O O Hf O O O O O O O O Hf O Hf O Hf O O O O O O Hf O O O Hf Hf Hf O O O Y Y O O Y O O Rb O O Rb Y Y O Y", "tags": "001110000111110001010111100110010101011101101011111100110110000000000011112222222112121111212222121111112121222222222121111222211122121211112111111111111111111111", "positions_angstrom": [[10.264, 2.8, 5.733], [2.263, 7.018, 7.277], [4.774, 5.326, 13.05], [8.056, 0.464, 12.166], [3.524, 8.515, 10.767], [3.798, 2.827, 8.522], [10.419, 5.594, 7.773], [8.931, 3.667, 6.242], [3.517, 6.931, 6.274], [5.488, 6.745, 13.571], [5.593, 1.857, 10.115], [4.13, 2.566, 10.102], [7.511, 4.376, 11.865], [5.418, 9.998, 11.276], [2.628, 7.058, 8.858], [5.298, 7.05, 8.098], [6.586, 6.3, 8.69], [9.606, 0.934, 12.275], [7.691, 7.498, 8.755], [8.804, 6.565, 10.899], [1.378, 5.684, 7.094], [0.485, 0.286, 12.828], [4.264, 9.183, 12.013], [9.0, 2.7, 10.237], [1.053, 10.276, 11.379], [4.754, 1.205, 6.581], [3.985, 2.627, 6.918], [7.63, 0.255, 10.59], [1.574, 1.504, 13.202], [5.816, 10.239, 8.551], [1.142, 0.468, 6.363], [4.638, 8.032, 13.092], [9.658, 3.0, 8.803], [3.376, 10.215, 12.875], [2.437, 2.69, 6.369], [2.394, 4.281, 13.195], [10.167, 6.987, 8.549], [7.42, 5.948, 11.45], [4.172, 3.912, 11.021], [7.668, 9.918, 13.272], [7.506, 3.908, 5.455], [1.034, 7.864, 10.665], [6.109, 0.307, 10.055], [3.308, 9.922, 7.673], [9.848, 3.726, 12.612], [5.055, 7.336, 6.511], [0.544, 9.348, 10.19], [9.063, 7.527, 9.6], [6.336, 5.895, 10.233], [7.539, 2.061, 12.393], [9.455, 9.027, 10.04], [3.427, 4.849, 12.157], [1.452, 8.335, 6.769], [1.031, 9.946, 8.77], [2.518, 7.327, 10.411], [3.134, 1.607, 10.972], [5.306, 8.948, 6.287], [2.816, 6.086, 11.352], [6.884, 6.747, 12.741], [5.923, 6.235, 5.645], [10.247, 4.506, 8.955], [1.723, 9.815, 7.348], [6.281, 4.722, 6.216], [6.855, 5.044, 7.706], [4.933, 3.802, 6.288], [8.547, 2.899, 7.624], [9.44, 5.187, 6.551], [0.447, 2.175, 8.218], [0.943, 2.064, 6.648], [4.836, 10.209, 7.246], [3.104, 1.315, 12.597], [8.667, 3.16, 11.762], [10.047, 2.172, 15.258], [9.388, 1.433, 20.432], [0.63, 6.406, 24.481], [0.625, 8.847, 24.543], [9.38, 2.46, 24.12], [2.376, 6.455, 22.523], [4.125, 6.404, 24.48], [2.377, 1.207, 22.539], [2.376, 7.701, 24.112], [4.061, 3.894, 19.198], [7.574, 0.161, 20.846], [9.376, 9.18, 22.73], [7.509, 5.481, 17.161], [5.879, 2.459, 24.12], [8.972, 8.268, 19.591], [5.976, 1.502, 20.386], [3.881, 7.721, 20.315], [2.317, 6.357, 20.434], [5.873, 6.459, 22.522], [4.096, 2.517, 20.645], [0.629, 5.042, 23.004], [2.377, 3.925, 22.723], [7.628, 8.848, 24.545], [0.627, 3.604, 24.539], [0.649, 0.074, 20.898], [9.377, 7.703, 24.113], [5.719, 0.274, 18.765], [8.846, 3.058, 17.916], [5.476, 5.569, 18.695], [5.561, 6.652, 15.152], [8.003, 0.179, 16.393], [9.569, 6.625, 20.402], [4.127, 10.294, 23.021], [7.763, 2.722, 20.388], [9.38, 6.455, 22.526], [9.385, 6.41, 16.646], [7.628, 10.295, 23.023], [5.878, 3.93, 22.726], [7.628, 1.162, 24.498], [2.378, 2.457, 24.121], [0.627, 10.294, 23.021], [9.381, 3.925, 22.721], [7.63, 5.042, 23.002], [0.63, 1.16, 24.497], [4.125, 8.846, 24.541], [7.544, 4.289, 18.846], [4.128, 1.16, 24.496], [9.528, 5.444, 18.806], [4.148, 5.195, 20.894], [7.6, 8.078, 16.807], [6.842, 2.838, 15.26], [5.878, 9.184, 22.733], [7.631, 3.604, 24.535], [5.878, 1.211, 22.539], [5.876, 7.702, 24.112], [2.667, 2.614, 18.498], [5.997, 7.015, 17.109], [2.508, 10.284, 18.832], [4.127, 5.041, 23.004], [2.376, 9.18, 22.73], [7.549, 5.593, 20.64], [9.378, 1.206, 22.54], [0.65, 5.239, 20.942], [7.625, 6.407, 24.476], [4.184, 0.011, 20.885], [2.349, 1.303, 20.268], [2.478, 5.245, 18.78], [0.583, 2.498, 20.084], [4.126, 3.603, 24.537], [8.404, 2.075, 16.22], [4.305, 9.312, 19.101], [5.675, 6.628, 20.422], [4.236, 2.096, 13.418], [0.277, 4.915, 16.284], [9.46, 0.415, 18.753], [7.675, 9.648, 18.454], [5.993, 3.28, 13.439], [5.857, 3.023, 18.741], [4.426, 8.353, 17.308], [0.424, 9.296, 18.848], [6.192, 8.087, 19.206], [0.248, 9.727, 13.98], [2.168, 7.885, 15.25], [0.897, 7.656, 20.143], [9.186, 6.937, 14.82], [4.514, 1.217, 16.357], [0.575, 3.761, 14.304], [8.841, 9.074, 14.974], [10.414, 8.111, 17.04], [0.669, 3.929, 18.359]]}, "structure_after_r2SCAN": {"cell_angstrom": [10.5, 10.5, 30.0], "elements": "O Si O Si O O Si Si O Si O Si O O O O Si O O O O Si Si O O O Si O O O O O Si O O O O Si O O O O Si O O Si Si Si O O O Si O O Si O O O O O O Si Si O O O O O Si Si Si Si O Hf O O Hf O O O Hf Hf O O O Hf O Hf O Hf O O Hf O O O O Hf O O O O O Hf Hf O O Hf Hf O O Hf Hf O Hf O O Hf O O O O O O O O Hf O Hf O Hf O O O O O O Hf O O O Hf Hf Hf O O O Y Y O O Y O O Rb O O Rb Y Y O Y", "tags": "001110000111110001010111100110010101011101101011111100110110000000000011112222222112121111212222121111112121222222222121111222211122121211112111111111111111111111", "positions_angstrom": [[10.264, 2.8, 5.733], [2.263, 7.018, 7.277], [4.864, 5.326, 12.811], [8.084, 0.494, 12.127], [3.527, 8.553, 10.724], [3.798, 2.827, 8.522], [10.419, 5.594, 7.773], [8.931, 3.667, 6.242], [3.517, 6.931, 6.274], [5.494, 6.728, 13.394], [5.652, 1.892, 10.066], [4.181, 2.575, 10.071], [7.583, 4.419, 11.946], [5.475, 10.003, 11.221], [2.628, 7.058, 8.858], [5.298, 7.05, 8.098], [6.586, 6.3, 8.69], [9.64, 0.923, 12.326], [7.691, 7.498, 8.755], [8.852, 6.55, 10.868], [1.378, 5.684, 7.094], [0.58, 0.317, 12.777], [4.299, 9.216, 11.947], [9.009, 2.722, 10.244], [1.084, 10.364, 11.296], [4.754, 1.205, 6.581], [3.985, 2.627, 6.918], [7.688, 0.316, 10.536], [1.678, 1.528, 13.151], [5.816, 10.239, 8.551], [1.142, 0.468, 6.363], [4.656, 8.062, 13.039], [9.658, 3.0, 8.803], [3.478, 10.264, 12.855], [2.437, 2.69, 6.369], [2.512, 4.225, 13.116], [10.167, 6.987, 8.549], [7.47, 5.954, 11.431], [4.126, 3.983, 10.833], [7.631, 9.904, 13.158], [7.506, 3.908, 5.455], [1.041, 7.9, 10.685], [6.161, 0.346, 10.024], [3.308, 9.922, 7.673], [9.909, 3.648, 12.629], [5.055, 7.336, 6.511], [0.542, 9.368, 10.185], [9.069, 7.538, 9.592], [6.383, 5.844, 10.219], [7.559, 2.083, 12.383], [9.457, 9.035, 10.042], [3.474, 4.844, 12.043], [1.452, 8.335, 6.769], [1.031, 9.946, 8.77], [2.515, 7.355, 10.407], [3.223, 1.614, 10.965], [5.306, 8.948, 6.287], [2.799, 6.131, 11.368], [6.912, 6.857, 12.635], [5.923, 6.235, 5.645], [10.247, 4.506, 8.955], [1.723, 9.815, 7.348], [6.281, 4.722, 6.216], [6.855, 5.044, 7.706], [4.933, 3.802, 6.288], [8.547, 2.899, 7.624], [9.44, 5.187, 6.551], [0.447, 2.175, 8.218], [0.943, 2.064, 6.648], [4.836, 10.209, 7.246], [3.23, 1.374, 12.59], [8.695, 3.176, 11.774], [10.386, 1.996, 15.344], [9.385, 1.55, 19.95], [0.673, 6.433, 24.01], [0.668, 8.875, 24.071], [9.423, 2.487, 23.648], [2.419, 6.482, 22.051], [4.169, 6.432, 24.008], [2.42, 1.235, 22.067], [2.419, 7.728, 23.64], [4.109, 3.877, 18.77], [7.633, 0.188, 20.344], [9.419, 9.207, 22.258], [7.544, 5.384, 16.774], [5.922, 2.487, 23.649], [9.056, 8.396, 19.251], [5.993, 1.506, 19.935], [3.936, 7.77, 19.862], [2.396, 6.416, 19.962], [5.917, 6.486, 22.05], [4.134, 2.537, 20.233], [0.672, 5.07, 22.533], [2.42, 3.953, 22.251], [7.671, 8.875, 24.073], [0.67, 3.632, 24.067], [0.648, 0.087, 20.39], [9.42, 7.731, 23.641], [5.768, 0.271, 18.281], [9.046, 3.065, 17.907], [5.526, 5.553, 18.316], [5.522, 6.429, 14.944], [8.091, -0.0, 16.027], [9.65, 6.719, 19.97], [4.17, 10.321, 22.549], [7.723, 2.773, 20.114], [9.423, 6.483, 22.054], [9.39, 6.334, 16.291], [7.671, 10.323, 22.551], [5.922, 3.957, 22.254], [7.672, 1.19, 24.026], [2.421, 2.485, 23.649], [0.67, 10.322, 22.55], [9.424, 3.953, 22.249], [7.674, 5.069, 22.53], [0.674, 1.188, 24.026], [4.168, 8.873, 24.069], [7.585, 4.308, 18.531], [4.172, 1.187, 24.024], [9.525, 5.564, 18.394], [4.185, 5.218, 20.442], [7.614, 7.988, 16.416], [7.246, 2.667, 15.27], [5.921, 9.211, 22.261], [7.674, 3.632, 24.064], [5.921, 1.239, 22.067], [5.92, 7.729, 23.64], [2.632, 2.653, 18.169], [6.028, 6.957, 16.813], [2.536, 10.3, 18.388], [4.17, 5.069, 22.532], [2.419, 9.208, 22.258], [7.593, 5.639, 20.218], [9.421, 1.234, 22.068], [0.717, 5.277, 20.432], [7.668, 6.434, 24.004], [4.242, 0.035, 20.413], [2.369, 1.326, 19.837], [2.599, 5.31, 18.321], [0.634, 2.543, 19.822], [4.17, 3.63, 24.065], [8.758, 1.816, 16.292], [4.324, 9.366, 18.625], [5.695, 6.652, 20.009], [4.415, 2.144, 13.355], [0.343, 4.907, 16.036], [9.451, 0.558, 18.174], [7.707, 9.599, 18.084], [6.178, 3.361, 13.667], [5.924, 3.032, 18.369], [4.476, 8.343, 16.865], [0.456, 9.386, 18.361], [6.237, 8.075, 18.777], [0.416, 9.682, 13.855], [2.184, 7.695, 14.984], [0.974, 7.674, 19.546], [9.24, 6.799, 14.443], [5.459, 0.022, 15.192], [0.733, 3.626, 14.251], [8.991, 8.937, 14.702], [10.345, 8.132, 16.613], [0.731, 4.027, 18.158]]}, "run_times": ["melt and quench of 2 cells with the learned potential PET-MAD, 64 runs (162 atoms): 2,376 to 4,956 s each on 4 vCPUs (AMD EPYC, Intel Xeon).", "r²SCAN relaxation, 126 runs (162 atoms): 130 to 880 s each on 16 vCPUs (AMD EPYC, Intel Xeon).", "HSE06 single point, 4 runs (162 atoms): 788 to 1,684 s each on 16 vCPUs (Intel Xeon)."]}